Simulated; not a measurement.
{"title": "N in place of Si, by its depth in Si(001)-2×1, strained by −1.5% in its plane", "sort": "surface segregation", "process": "epitaxy on Si from the vapour, or its doping, pretreatment or contamination", "equation": "N (deep) + Si (shallow) → N (shallow) + Si (deep)", "surface": "Si(001)-2×1, strained by −1.5% in its plane: rows of dimers, eight to a cell. It is clean.", "series": [{"series": "surface segregation, as the dopant changes (crystal: Si; face: (001)-2×1; cover: none; strain: strained by −1.5% in its plane)", "what_changes": "the dopant", "here": "N"}, {"series": "surface segregation, as the strain changes (dopant: N; crystal: Si; face: (001)-2×1; cover: none)", "what_changes": "the strain", "here": "strained by −1.5% in its plane"}, {"series": "surface segregation, as the cover changes (dopant: N; crystal: Si; face: (001)-2×1; strain: strained by −1.5% in its plane)", "what_changes": "the cover", "here": "none"}], "method": {"slab": "The slab has 14 atomic layers, and was built, before its strain, at the bulk's r²SCAN+rVV10 lattice constants. Its lowest two layers are held, as is the underside's ending of H. The top's reconstruction and cover were chosen, and weren't tested against others. The dopant was relaxed from the lattice's sites, and from those with four neighbours in the lattice also with one bond stretched. No other form, such as an interstitial, was searched for. For this record DFT relaxed all but the 64 held atoms of the slab's 256 (Si₂₂₃NH₃₂), in a periodic cell of 15.14 by 15.14 Å at 90° (2.29 nm²) that is 32.5 Å high.", "dft": "Plane-wave PAW DFT in our DFT code, with a cutoff of 510 eV (around which the plane waves fade out), the single k-point (0.25, 0.25), Gaussian smearing of 0.02 eV and a dipole correction. Structures were converged on r²SCAN+rVV10's own forces, to 0.03 eV/Å unless a doubt says otherwise, by our optimiser, in which a learned potential only chooses the next point. Each energy is then a single point with a search for lower electronic states, magnetic ones included. The values in HSE06-D3(BJ), rev-vdW-DF2 and RPBE are such single points on r²SCAN+rVV10's structures, and not those methods' own minima or saddles. RPBE has no dispersion term, so can put a state that dispersion binds, as it does a large adsorbed molecule, far too high.", "search": "Each slab was relaxed by DFT from the built lattice, with no search for rebuilt forms, so a lower form may exist.", "warnings": "The optimiser's points go through the program's interface for dynamics, which can warn of a trajectory's energy whenever the search jumps to an unrelated structure. A real change of electronic state at a given structure shows against its single point, and is then listed as a doubt."}, "known_errors": ["This sort of step missed our check against measurements. Against 6 measured segregation enthalpies on Si(001) and Ge(001), r²SCAN+rVV10 was off by 0.29 eV on average (53% of their mean size), and too low in 4. On the same structures the error was 0.30 eV (53%) in HSE06-D3(BJ), 0.26 eV (47%) in rev-vdW-DF2, 0.28 eV (51%) in RPBE. Of 9 differences over 0.3 eV between those cases, r²SCAN+rVV10 had the right sign in 8, and was off by 0.39 eV (72%) on average. The references are all one laboratory's, from growth that may not have reached equilibrium, and no compound was checked.", "On our structures, mostly of non-metals, VASP's single points repeated 133 of r²SCAN+rVV10's barriers to 0.008 eV on average (1% of their mean size), and 159 reaction energies to 0.012 eV (1%). A finer k-mesh moved such values by under 0.01 eV on average (under 1%), and by 0.17 eV at most.", "Segregation energies can depend more on the k-mesh than that average, where the dopant gives a carrier. A dopant can also give its carrier to the surface's own states, and its energy then needn't have levelled off by the deep reference's layer.", "Energies are electronic ones, extrapolated to no smearing, with no zero-point, thermal or entropy terms and no spin–orbit coupling. They hold for this slab and coverage, and the slab's size wasn't varied for this case."], "doubts": ["Some of these results are doubtful; see the notes after them."], "values": [{"quantity": "segregation energy to the top atomic layer", "definition": "The neutral slab's energy with the N atom there, less that with it in the ninth atomic layer, so it's negative where the shallower site is favoured. There is one N atom to 229 Å² of the face, so neither state is the dilute bulk's. A state whose carrier was spread out was also relaxed from the structure and moments of one in which it's trapped.", "eV": {"r²SCAN+rVV10": -2.33, "HSE06-D3(BJ)": -2.22, "rev-vdW-DF2": -2.08, "RPBE": -2.06}, "agreement": "The slab's 3 methods with dispersion agree on the sign, and span 0.25 eV, or 11% of r²SCAN+rVV10's value. RPBE, without dispersion, has the same sign as r²SCAN+rVV10."}, {"quantity": "segregation energy to the second atomic layer", "definition": "As for the value before, at this site.", "eV": {"r²SCAN+rVV10": -0.97, "HSE06-D3(BJ)": -0.87, "rev-vdW-DF2": -0.95, "RPBE": -0.93}, "agreement": "The slab's 3 methods with dispersion agree on the sign, and span 0.10 eV, or 10% of r²SCAN+rVV10's value. RPBE, without dispersion, has the same sign as r²SCAN+rVV10."}, {"quantity": "segregation energy to the third atomic layer (between the dimer rows)", "definition": "As for the value before, at this site.", "eV": {"r²SCAN+rVV10": 0.09, "HSE06-D3(BJ)": 0.19, "rev-vdW-DF2": 0.06, "RPBE": 0.0}, "agreement": "The slab's 3 methods with dispersion agree on the sign, and span 0.13 eV."}, {"quantity": "segregation energy to the third atomic layer (under a dimer row)", "definition": "As for the value before, at this site.", "eV": {"r²SCAN+rVV10": -1.37, "HSE06-D3(BJ)": -1.28, "rev-vdW-DF2": -1.37, "RPBE": -1.28}, "agreement": "The slab's 3 methods with dispersion agree on the sign, and span 0.09 eV, or 7% of r²SCAN+rVV10's value. RPBE, without dispersion, has the same sign as r²SCAN+rVV10."}, {"quantity": "segregation energy to the fourth atomic layer (between the dimer rows)", "definition": "As for the value before, at this site.", "eV": {"r²SCAN+rVV10": 0.03, "HSE06-D3(BJ)": 0.13, "rev-vdW-DF2": 0.0, "RPBE": -0.04}, "agreement": "The slab's 3 methods with dispersion span 0.13 eV."}, {"quantity": "segregation energy to the fourth atomic layer (under a dimer row)", "definition": "As for the value before, at this site.", "eV": {"r²SCAN+rVV10": -1.53, "HSE06-D3(BJ)": -1.26, "rev-vdW-DF2": -1.28, "RPBE": -1.35}, "agreement": "The slab's 3 methods with dispersion agree on the sign, and span 0.27 eV, or 18% of r²SCAN+rVV10's value. RPBE, without dispersion, has the same sign as r²SCAN+rVV10."}, {"quantity": "segregation energy to the sixth atomic layer", "definition": "As for the value before, at this site.", "eV": {"r²SCAN+rVV10": 0.02, "HSE06-D3(BJ)": 0.15, "rev-vdW-DF2": -0.13, "RPBE": -0.05}, "agreement": "The slab's 3 methods with dispersion disagree on the sign, and span 0.28 eV."}], "notes": ["HSE06-D3(BJ)'s values are less sure, since the program warned of the state “N in the top atomic layer”, the state “N in the second atomic layer”, the state “N in the third atomic layer (between the dimer rows)”, the state “N in the third atomic layer (under a dimer row)”, the state “N in the fourth atomic layer (between the dimer rows)”, the state “N in the fourth atomic layer (under a dimer row)”, the state “N in the sixth atomic layer” and the state “N in the ninth atomic layer” (dispersion reference change, gap may close)."], "states": {"about": "All of these are r²SCAN+rVV10's, unless a key names another method. An atom's number is its place in the cell, and a bonded neighbour is any atom within about 1.3 times the sum of the covalent radii, which at a saddle can be a mere contact. Bader's charges are left out where their basins were doubtful, and on a slab with covalent bonds between like atoms, where their signs can mislead. Löwdin's are on another scale, and are too positive by the electrons that their orbitals miss, as their mean shows. Atoms' moments are Hirshfeld's. A slab's gap and edges are those of the whole thin slab at its k-points, surface states and underside included, so they aren't the material's own. Those points omit Γ, so they can overstate even the slab's gap, and serve only to compare states. The dipole is the whole cell's, and is positive where its positive end is on top.", "each": [{"state": "N in the top atomic layer", "formula": "Si₂₂₃NH₃₂", "forms_relaxed_by_dft": 2, "bonded_neighbours_Å": {"N11": "Si12 1.79, Si23 1.82, Si27 1.82"}, "loewdin_charges_e": {"N11": -0.87, "mean of all atoms": 0.04}, "moments_muB": {"cell": 1.0, "Si12": 0.51}, "gap_eV": {"r²SCAN+rVV10": 0.61, "HSE06-D3(BJ)": 0.97}, "band_edges_from_the_vacuum_eV": {"r²SCAN+rVV10": {"highest_filled": -5.23, "lowest_empty": -4.62}, "HSE06-D3(BJ)": {"highest_filled": -5.39, "lowest_empty": -4.42}}, "dipole_e_Å": -0.26, "positions_Å": "N11 8.33 7.57 24.00; Si12 10.07 7.57 24.42; Si23 7.79 5.94 23.42; Si27 7.79 9.21 23.42"}, {"state": "N in the second atomic layer", "formula": "Si₂₂₃NH₃₂", "forms_relaxed_by_dft": 5, "bonded_neighbours_Å": {"N23": "Si11 1.76, Si38 1.84, Si39 1.84"}, "loewdin_charges_e": {"N23": -0.86, "mean of all atoms": 0.04}, "moments_muB": {"cell": 1.0, "Si7": 0.31, "Si8": 0.27}, "gap_eV": {"r²SCAN+rVV10": 0.53, "HSE06-D3(BJ)": 0.82}, "band_edges_from_the_vacuum_eV": {"r²SCAN+rVV10": {"highest_filled": -5.2, "lowest_empty": -4.67}, "HSE06-D3(BJ)": {"highest_filled": -5.28, "lowest_empty": -4.46}}, "dipole_e_Å": -0.34, "positions_Å": "Si11 8.33 7.44 23.81; N23 7.74 6.09 22.86; Si38 6.04 5.81 22.20; Si39 9.28 5.64 21.95"}, {"state": "N in the third atomic layer (between the dimer rows)", "formula": "Si₂₂₃NH₃₂", "forms_relaxed_by_dft": 3, "bonded_neighbours_Å": {"N38": "Si22 1.82, Si58 1.83, Si54 1.83"}, "loewdin_charges_e": {"N38": -0.87, "mean of all atoms": 0.04}, "moments_muB": {"cell": 1.0, "Si23": 0.44}, "gap_eV": {"r²SCAN+rVV10": 0.61, "HSE06-D3(BJ)": 0.97}, "band_edges_from_the_vacuum_eV": {"r²SCAN+rVV10": {"highest_filled": -5.28, "lowest_empty": -4.67}, "HSE06-D3(BJ)": {"highest_filled": -5.44, "lowest_empty": -4.47}}, "dipole_e_Å": -0.31, "positions_Å": "Si22 3.89 5.72 22.92; N38 5.27 5.68 21.72; Si54 5.57 4.08 20.89; Si58 5.59 7.26 20.87"}, {"state": "N in the third atomic layer (under a dimer row)", "formula": "Si₂₂₃NH₃₂", "forms_relaxed_by_dft": 3, "bonded_neighbours_Å": {"N39": "Si55 1.90, Si59 1.90, Si23 1.99, Si24 1.99"}, "loewdin_charges_e": {"N39": -0.79, "mean of all atoms": 0.04}, "moments_muB": {"cell": 1.0, "Si4": 0.16, "Si15": 0.16}, "gap_eV": {"r²SCAN+rVV10": 0.23, "HSE06-D3(BJ)": 0.39}, "band_edges_from_the_vacuum_eV": {"r²SCAN+rVV10": {"highest_filled": -4.88, "lowest_empty": -4.65}, "HSE06-D3(BJ)": {"highest_filled": -4.84, "lowest_empty": -4.46}}, "dipole_e_Å": -0.38, "positions_Å": "Si23 7.97 5.72 23.00; Si24 10.96 5.63 23.00; N39 9.47 5.68 21.70; Si55 9.46 4.06 20.72; Si59 9.47 7.30 20.72"}, {"state": "N in the fourth atomic layer (between the dimer rows)", "formula": "Si₂₂₃NH₃₂", "forms_relaxed_by_dft": 3, "bonded_neighbours_Å": {"N58": "Si75 1.83, Si74 1.83, Si42 1.83"}, "loewdin_charges_e": {"N58": -0.87, "mean of all atoms": 0.04}, "moments_muB": {"cell": 1.0, "Si38": 0.46}, "gap_eV": {"r²SCAN+rVV10": 0.58, "HSE06-D3(BJ)": 0.92}, "band_edges_from_the_vacuum_eV": {"r²SCAN+rVV10": {"highest_filled": -5.25, "lowest_empty": -4.67}, "HSE06-D3(BJ)": {"highest_filled": -5.39, "lowest_empty": -4.47}}, "dipole_e_Å": -0.33, "positions_Å": "Si42 5.68 9.13 21.75; N58 5.68 7.94 20.35; Si74 4.14 7.67 19.41; Si75 7.23 7.66 19.42"}, {"state": "N in the fourth atomic layer (under a dimer row)", "formula": "Si₂₂₃NH₃₂", "forms_relaxed_by_dft": 3, "bonded_neighbours_Å": {"N59": "Si39 1.81, Si75 1.81, Si76 1.81"}, "loewdin_charges_e": {"N59": -0.89, "mean of all atoms": 0.04}, "moments_muB": {"cell": 1.0, "Si11": 0.52}, "gap_eV": {"r²SCAN+rVV10": 0.54, "HSE06-D3(BJ)": 0.83}, "band_edges_from_the_vacuum_eV": {"r²SCAN+rVV10": {"highest_filled": -5.16, "lowest_empty": -4.62}, "HSE06-D3(BJ)": {"highest_filled": -5.24, "lowest_empty": -4.41}}, "dipole_e_Å": -0.29, "positions_Å": "Si39 9.46 6.00 21.57; N59 9.46 7.28 20.28; Si75 7.87 7.51 19.45; Si76 11.07 7.51 19.46"}, {"state": "N in the sixth atomic layer", "formula": "Si₂₂₃NH₃₂", "forms_relaxed_by_dft": 4, "bonded_neighbours_Å": {"N87": "Si102 1.98, Si75 2.00, Si71 2.01, Si103 2.01"}, "loewdin_charges_e": {"N87": -0.75, "mean of all atoms": 0.04}, "moments_muB": {"cell": 1.0}, "gap_eV": {"r²SCAN+rVV10": 0.07, "HSE06-D3(BJ)": 0.12}, "band_edges_from_the_vacuum_eV": {"HSE06-D3(BJ)": {"highest_filled": -4.66, "lowest_empty": -4.54}}, "dipole_e_Å": -0.55, "positions_Å": "Si71 7.51 4.06 19.11; Si75 7.55 7.30 19.10; N87 7.54 5.68 17.91; Si102 5.95 5.67 16.73; Si103 9.20 5.68 16.78"}, {"state": "N in the ninth atomic layer", "formula": "Si₂₂₃NH₃₂", "forms_relaxed_by_dft": 3, "bonded_neighbours_Å": {"N139": "Si155 1.83, Si151 1.83, Si122 1.84"}, "loewdin_charges_e": {"N139": -0.86, "mean of all atoms": 0.04}, "moments_muB": {"cell": 1.0, "Si123": 0.45}, "gap_eV": {"r²SCAN+rVV10": 0.52, "HSE06-D3(BJ)": 0.85}, "band_edges_from_the_vacuum_eV": {"r²SCAN+rVV10": {"highest_filled": -5.18, "lowest_empty": -4.67}, "HSE06-D3(BJ)": {"highest_filled": -5.3, "lowest_empty": -4.45}}, "dipole_e_Å": -0.3, "positions_Å": "Si122 5.96 7.57 14.83; N139 7.19 7.57 13.46; Si151 7.48 5.99 12.58; Si155 7.48 9.15 12.58"}]}, "notes_on_the_results": {"doubts": ["As DFT relaxed the state “N in the fourth atomic layer (under a dimer row)”, Si15–Si43 formed.", "The slab is bonded otherwise in the state “N in the top atomic layer” than in “N in the ninth atomic layer” (Si123–Si139 formed), so the energy between them includes that rebuilding.", "The slab is bonded otherwise in the state “N in the second atomic layer” than in “N in the ninth atomic layer” (Si123–Si139 formed, and Si7–N23 parted), so the energy between them includes that rebuilding.", "The slab is bonded otherwise in the state “N in the third atomic layer (between the dimer rows)” than in “N in the ninth atomic layer” (Si123–Si139 formed, and Si23–N38 parted), so the energy between them includes that rebuilding.", "The slab is bonded otherwise in the state “N in the third atomic layer (under a dimer row)” than in “N in the ninth atomic layer” (Si7–Si35, Si12–Si43 and Si123–Si139 formed), so the energy between them includes that rebuilding.", "The slab is bonded otherwise in the state “N in the fourth atomic layer (between the dimer rows)” than in “N in the ninth atomic layer” (Si123–Si139 formed, and Si38–N58 parted), so the energy between them includes that rebuilding.", "The slab is bonded otherwise in the state “N in the fourth atomic layer (under a dimer row)” than in “N in the ninth atomic layer” (Si15–Si43 and Si123–Si139 formed, and Si43–N59 parted), so the energy between them includes that rebuilding.", "The slab is bonded otherwise in the state “N in the sixth atomic layer” than in “N in the ninth atomic layer” (Si123–Si139 formed), so the energy between them includes that rebuilding.", "In the state “N in the second atomic layer”, Si7–N23 has opened to 3.13 Å, so the dopant doesn't have all of that site's bonds."]}, "run_times": ["a run of our DFT code that needed more memory, 26 runs (256 atoms): 358 to 3,437 s each on 16 vCPUs (AMD EPYC, Intel Xeon).", "r²SCAN+rVV10 relaxation in our DFT code, with the learned potential PET-MAD choosing the steps, 26 runs (256 atoms): 298 to 1,845 s each on 32 vCPUs (AMD EPYC, Intel Xeon).", "r²SCAN+rVV10 single point in our DFT code, with a search for lower electronic states, 26 runs (256 atoms): 326 to 1,845 s each on 16 vCPUs (AMD EPYC, AMD EPYC 9755, Intel Xeon, Intel Xeon 6975P-C).", "rev-vdW-DF2 single point in our DFT code, with a search for lower electronic states, 8 runs (256 atoms): 166 to 909 s each on 16 vCPUs (AMD EPYC, AMD EPYC 9755, Intel Xeon, Intel Xeon 6975P-C).", "RPBE single point in our DFT code, with a search for lower electronic states, 8 runs (256 atoms): 195 to 784 s each on 16 vCPUs (AMD EPYC, AMD EPYC 9755, Intel Xeon).", "HSE06-D3(BJ) single point in our DFT code, with a search for lower electronic states, 7 runs (256 atoms): 691 to 2,615 s each on 32 vCPUs (AMD EPYC, Intel Xeon).", "HSE06-D3(BJ) single point in our DFT code, with a search for lower electronic states (256 atoms): 46 s on one H100."]}